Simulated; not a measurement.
{"title": "Selective deposition: binding and first reactions of SiCl₄ [silicon tetrachloride] on Ge(100)-(2×1), with one H on each dimer atom", "notation": "A star marks what is bound to the surface.", "series": [{"series": "Selective deposition: SiCl₄ [silicon tetrachloride] on each surface", "what_changes": "the surface"}, {"series": "Selective deposition: each precursor on Ge(100)-(2×1), with one H on each dimer atom", "what_changes": "the precursor"}], "method": {"slab": "The slab was cut from the bulk crystal, with 7 atomic layers and an H-capped back. The lowest 2 layers and their H are held. For this record DFT relaxed all but the 32 held atoms of the slab's 80 (Ge₅₆H₂₄), in a periodic cell of 11.31 by 11.31 Å at 90° (1.28 nm²) that is 27.5 Å high.", "dft": "Plane-wave PAW DFT, with a cutoff of 510 eV (around which the plane waves fade out), a 2×2 mesh of k-points shifted from Γ by 0.5 and 0.5 of a step, Gaussian smearing of 0.01 eV and a dipole correction. Each gas is one molecule in a box, at the same cutoff. Structures were converged on r²SCAN+rVV10's own forces, to 0.03 eV/Å unless a doubt says otherwise, by our optimiser, in which a learned potential only chooses the next point. Each energy is then a single point with a search for lower electronic states, magnetic ones included. The values in HSE06-D3(BJ), optB88-vdW, rev-vdW-DF2 and ωB97M-V are such single points on r²SCAN+rVV10's structures, and not those methods' own minima or saddles. The values on a finer k-mesh are single points on the same structures.", "search_for_poses": "Poses of the whole molecule were proposed by the learned potential PET-MAD-S 1.6.0 and another learned potential, from 208 starts and by brief heating. DFT relaxed 6 of the lowest. The bound state is the lowest that stayed whole, of those and of the reactions' own starts, and a lower one may exist.", "search_for_reactions": "The sorts of reaction were chosen by rule, from the molecule's groups and the face's sites. Each was searched with the potential PET-MAD (PET-MAD-S 1.6, learned from r²SCAN without spin), with D3(BJ) added, from many docked starts at a few sites of each kind and from the lowest poses, by climbing from half-made bonds and by driving them. A second search with a learned potential proposed further paths. DFT followed the likeliest paths of the likeliest sorts, going by their tops and by how firmly their products are held. A product is its own path's, and a lower one may lie at another site. A saddle has a negative curvature in DFT, and was followed down on both sides. No barrier was searched for between the gas, the bound state and a path's own start. A lower path, or another reaction altogether, may exist.", "warnings": "The optimiser's points go through the program's interface for dynamics, which can warn of a trajectory's energy whenever the search jumps to an unrelated structure. A real change of electronic state at a given structure shows against its single point, and is then listed as a doubt.", "states": "All of these are r²SCAN+rVV10's, unless a key names another method. An atom's number is its place in the cell, and a bonded neighbour is any atom within about 1.3 times the sum of the covalent radii, which at a saddle can be a mere contact. Energies count from the surface before the step, with any arriving gas far away. An imaginary wavenumber is from DFT's curvature along a direction that the optimiser's model gave, so its size is a lower limit. Bader's charges are left out where their basins were doubtful, and on a slab with covalent bonds between like atoms, where their signs can mislead. Löwdin's are on another scale, and are too positive by the electrons that their orbitals miss, as their mean shows. A slab's gap and edges are those of the whole thin slab at its k-points, surface states and underside included, so they aren't the material's own. Those points omit Γ, so they can overstate even the slab's gap, and serve only to compare states. Where a molecule has no bound empty level, its LUMO is a state of its box. The dipole is the whole cell's, and is positive where its positive end is on top. Lists of vibrations hold the other atoms still, and so can give a smaller imaginary one. Positions are those of the molecule and the atoms that hold it, with the vacuum along +z."}, "known_errors": ["This method's transition states missed our check against measurements: r²SCAN+rVV10 put 18 of 19, mostly of small molecules on silicon and metals, lower against the gas than experiments do, and was off by 0.38 eV on average (76% of their mean size, or 3.7 decades in a rate at 250 °C), and rev-vdW-DF2 by 0.30 eV (59%). A second check judged r²SCAN+rVV10's mean errors by pass marks that we fixed beforehand. Its measurements are mostly of small molecules, and its desorptions mostly of weakly bound ones, near 200 K. The 55 free-energy barriers to desorption from metals were 22% off, mostly too high, which passes, but is no better than guessing one value for all (rev-vdW-DF2 was 30% off, mostly too low, and misses). Without Au and Ag r²SCAN+rVV10's error is 32%, which would miss. The 31 on bare oxides and graphite were 18% off, which passes (rev-vdW-DF2 was 29% off, and misses). The 20 prefactors of desorption were 1.5 decades off, mostly too high, which only just passes, but is no better than guessing one value for all. The 16 free-energy barriers to a first reaction on metals were 26% off, mostly too low, which misses (rev-vdW-DF2 was 26% off, mostly too low, and misses). The 14 free-energy barriers to a layer's decomposition on metals were 51% off, mostly too high, which misses, and is no better than guessing one value for all (rev-vdW-DF2 was 50% off, and misses). The worst was four times too high, in a perfect layer that left its fragments no free site, and 3 more layers gave no value. The 10 chances that a precursor reacts at a collision were 4.2 decades off, too high in 8, which misses, and is no better than guessing one value for all (rev-vdW-DF2 was 4.0 decades off, too high in 8, and misses). About half of those references are our estimates from the dose that saturates a face, whereas the calculation is for its best site. The 12 chances that H₂ or CH₄ reacts at a collision with a metal were 1.6 decades off, too high in 12, which passes (rev-vdW-DF2 was 1.0 decades off, too high in 10, and passes). The 43 full layers' densities were 27% off, which misses. On metals the outcome was right for 42 of 43 molecules that react on heating, and 18 of 27 that leave whole, which misses. Another 5 of its slowest cases hadn't ended. No rate was checked for a precursor of Mo, Ru or Hf, on a native oxide, or for any precursor on a layer.", "In r²SCAN+rVV10, 39 bound states moved by 0.02 eV on average (1% of the binding), and by 0.2 eV at most. The tops of 34 fastest reactions moved by 0.11 eV (11% of the barrier): four were lower by 0.1 to 0.5 eV, and three were higher, the worst by 0.8 and 1.2 eV. Once a slower reaction's top fell by 0.5 eV, which made it the fastest. Both searches share their potentials and their rules for sites, so they can miss the same path.", "Outside the rates, energies are electronic ones, extrapolated to no smearing, with no zero-point, thermal or entropy terms and no spin–orbit coupling. They hold for this slab and coverage, and the slab's size wasn't varied for this case.", "The face is one ideal slab, without steps, defects or impurities other than any that its description names, and it carries one such molecule in each cell.", "These are calculated steps on ideal slabs, and no forecast of whether or where a film grows, even where the methods agree. A rule that we built on such steps called 22 of 50 published cases of selective deposition rightly (44%), where always saying “no selectivity” gets 25.", "Our H-terminated Ge(100) is taken to keep all its H, but a dimer's loss of H₂ costs only 1.3 eV on average in r²SCAN+rVV10. So a hot face has some bare dimers, whose reactions are left out, and can outweigh those that are given."], "binding": {"value": {"quantity": "adsorption energy, which is negative where it binds. With its sign turned it's the barrier to desorption, if none lies in the way of adsorption", "eV": {"r²SCAN+rVV10": -0.33, "HSE06-D3(BJ)": -0.5, "optB88-vdW": -0.43, "rev-vdW-DF2": -0.29, "ωB97M-V": -0.44, "r²SCAN+rVV10 on a finer k-mesh": -0.33}, "agreement": "The slab's 5 methods with dispersion agree on the sign, and span 0.21 eV, or 64% of r²SCAN+rVV10's value."}, "relaxed_poses_above_the_lowest_in_r²SCAN+rVV10_eV": "0.00, 0.00, 0.00, 0.00, 0.04, 0.04. These are the relaxations' own energies, before any search for a lower magnetic state.", "held_by": "no bond or hydrogen bond, going by distances", "shortest_distances_Å": {"its Si to the face's H": 3.06}, "states": {"the surface alone": {"bonded_neighbours_Å": {"H73": "Ge49 1.54", "H78": "Ge54 1.54"}, "loewdin_charges_e": {"H73": -0.02, "H78": -0.02, "mean of all atoms": 0.03}, "gap_eV": {"r²SCAN+rVV10": 1.39, "HSE06-D3(BJ)": 1.79}, "band_edges_from_the_vacuum_eV": {"r²SCAN+rVV10": {"highest_filled": -4.93, "lowest_empty": -3.54}, "HSE06-D3(BJ)": {"highest_filled": -5.11, "lowest_empty": -3.32}}, "dipole_e_Å": -0.01}, "the free molecule": {"bonded_neighbours_Å": {"Si81": "Cl85 2.02, Cl84 2.02, Cl83 2.02, Cl82 2.02", "Cl82": "Si81 2.02"}, "loewdin_charges_e": {"Si81": 1.19, "Cl82": -0.2, "mean of all atoms": 0.08}, "homo_lumo_gap_eV": {"r²SCAN+rVV10": 7.08, "HSE06-D3(BJ)": 7.89}}, "the bound molecule": {"bonded_neighbours_Å": {"H73": "Ge49 1.53", "H78": "Ge54 1.53", "Si81": "Cl83 2.02, Cl82 2.02, Cl85 2.03, Cl84 2.03", "Cl82": "Si81 2.02"}, "loewdin_charges_e": {"H73": -0.04, "H78": -0.04, "Si81": 1.16, "Cl82": -0.19, "mean of all atoms": 0.03}, "gap_eV": {"r²SCAN+rVV10": 1.39, "HSE06-D3(BJ)": 1.79}, "dipole_e_Å": 0.01}}, "vibrations": {"method": "r²SCAN+rVV10, harmonic, with imaginary wavenumbers written as negative", "moving_atoms": "Cl4Si", "zero_point_energy_less_the_reactants_eV": 0.01, "wavenumbers_per_cm": [608, 606, 598, 413, 218, 215, 214, 152, 146, 54, 51, 45, 28, 18, 13]}, "positions_Å": "Ge49 6.22 5.09 15.25; Ge54 2.26 9.05 15.25; H73 5.91 5.40 16.72; H78 2.58 8.74 16.72; Si81 4.24 7.07 18.68; Cl82 3.07 8.24 19.84; Cl83 5.41 5.91 19.85; Cl84 3.06 5.89 17.53; Cl85 5.42 8.25 17.53"}, "reactions": [{"sort": "a swap of its Cl for the hydrogen of the face's Ge–H", "equation": "Ge–H* + SiCl₄ → Ge–Cl* + SiHCl₃", "reacting_bonds": {"where_the_path's_search_began": "at a GeH bonded to three Ge", "bonds_to_form": ["Ge50–Cl82", "Si81–H74"], "bonds_to_break": ["Ge50–H74"], "bonds_free_to_break_or_stay": ["Si81–Cl82"]}, "outcome": "One saddle was found on the path.", "values": [{"quantity": "barrier, from the bound molecule to the highest saddle", "eV": {"r²SCAN+rVV10": 1.49, "HSE06-D3(BJ)": 1.43, "optB88-vdW": 1.31, "rev-vdW-DF2": 1.31, "ωB97M-V": 1.68, "r²SCAN+rVV10 on a finer k-mesh": 1.49}, "agreement": "The slab's 5 methods with dispersion span 0.37 eV, or 25% of r²SCAN+rVV10's value."}, {"quantity": "energy of the highest saddle, from the reactants apart", "eV": {"r²SCAN+rVV10": 1.16, "HSE06-D3(BJ)": 0.93, "optB88-vdW": 0.88, "rev-vdW-DF2": 1.02, "ωB97M-V": 1.24, "r²SCAN+rVV10 on a finer k-mesh": 1.16}, "agreement": "The slab's 5 methods with dispersion agree on the sign, and span 0.36 eV, or 31% of r²SCAN+rVV10's value."}, {"quantity": "reaction energy with all the products on the surface, from the reactants apart", "eV": {"r²SCAN+rVV10": -0.19, "HSE06-D3(BJ)": -0.37, "optB88-vdW": -0.4, "rev-vdW-DF2": -0.25, "ωB97M-V": -0.24, "r²SCAN+rVV10 on a finer k-mesh": -0.19}, "agreement": "The slab's 5 methods with dispersion agree on the sign, and span 0.21 eV, or 111% of r²SCAN+rVV10's value."}, {"quantity": "reaction energy with the by-product in the gas, from the reactants apart", "eV": {"r²SCAN+rVV10": 0.08, "HSE06-D3(BJ)": 0.01, "optB88-vdW": -0.05, "rev-vdW-DF2": -0.01, "ωB97M-V": 0.09, "r²SCAN+rVV10 on a finer k-mesh": 0.08}, "agreement": "The slab's 5 methods with dispersion disagree on the sign, and span 0.14 eV, about a value near zero."}, {"quantity": "desorption energy of the by-product, which includes the surface's relaxation afterwards, with no barrier searched for", "eV": {"r²SCAN+rVV10": 0.27, "HSE06-D3(BJ)": 0.38, "optB88-vdW": 0.35, "rev-vdW-DF2": 0.24, "ωB97M-V": 0.33, "r²SCAN+rVV10 on a finer k-mesh": 0.27}, "agreement": "The slab's 5 methods with dispersion agree on the sign, and span 0.14 eV, or 52% of r²SCAN+rVV10's value."}], "states": [{"state": "the path's start", "is": "a minimum", "energy_eV": -0.34, "lengths_Å": {"Ge50–Cl82": 4.8, "Si81–H74": 3.1, "Ge50–H74": 1.53, "Si81–Cl82": 2.02}, "bonded_neighbours_Å": {"Ge50": "H74 1.53, Ge42 2.45, Ge47 2.45, Ge53 2.49", "H74": "Ge50 1.53", "Si81": "Cl83 2.02, Cl82 2.02, Cl84 2.03, Cl85 2.03", "Cl82": "Si81 2.02"}, "loewdin_charges_e": {"Ge50": 0.1, "H74": -0.04, "Si81": 1.16, "Cl82": -0.19, "mean of all atoms": 0.03}, "gap_eV": {"r²SCAN+rVV10": 1.39, "HSE06-D3(BJ)": 1.79}, "dipole_e_Å": 0.01}, {"state": "the saddle", "is": "a saddle", "energy_eV": 1.16, "lengths_Å": {"Ge50–Cl82": 2.55, "Si81–H74": 1.56, "Ge50–H74": 1.98, "Si81–Cl82": 2.21}, "angles_deg": {"H74–Ge50–Cl82": 66, "Si81–Cl82–Ge50": 84, "Ge50–H74–Si81": 128, "Cl82–Si81–H74": 82}, "imaginary_wavenumber_per_cm": 122, "bonded_neighbours_Å": {"Ge50": "Ge47 2.46, Ge42 2.46, Ge53 2.53, Cl82 2.55", "H74": "Si81 1.56", "Si81": "H74 1.56, Cl83 2.09, Cl84 2.10, Cl85 2.10, Cl82 2.21", "Cl82": "Si81 2.21, Ge50 2.55"}, "loewdin_charges_e": {"Ge50": 0.28, "H74": -0.16, "Si81": 1.04, "Cl82": -0.17, "mean of all atoms": 0.03}, "gap_eV": {"r²SCAN+rVV10": 1.33, "HSE06-D3(BJ)": 1.73}, "dipole_e_Å": -0.57}, {"state": "the path's end", "is": "a minimum", "energy_eV": -0.19, "lengths_Å": {"Ge50–Cl82": 2.2, "Si81–H74": 1.46, "Ge50–H74": 5.91, "Si81–Cl82": 5.53}, "bonded_neighbours_Å": {"Ge50": "Cl82 2.20, Ge47 2.45, Ge42 2.45, Ge53 2.51", "H74": "Si81 1.46", "Si81": "H74 1.46, Cl83 2.03, Cl85 2.03, Cl84 2.04", "Cl82": "Ge50 2.20"}, "loewdin_charges_e": {"Ge50": 0.31, "H74": -0.07, "Si81": 1.07, "Cl82": -0.28, "mean of all atoms": 0.03}, "gap_eV": {"r²SCAN+rVV10": 1.4, "HSE06-D3(BJ)": 1.8}, "dipole_e_Å": -0.22}, {"state": "the surface after the step", "is": "a minimum", "lengths_Å": {"Ge50–Cl82": 2.19}, "bonded_neighbours_Å": {"Ge50": "Cl82 2.19, Ge42 2.45, Ge47 2.45, Ge53 2.51", "Cl82": "Ge50 2.19"}, "loewdin_charges_e": {"Ge50": 0.31, "Cl82": -0.27, "mean of all atoms": 0.03}, "gap_eV": {"r²SCAN+rVV10": 1.4, "HSE06-D3(BJ)": 1.79}, "band_edges_from_the_vacuum_eV": {"r²SCAN+rVV10": {"highest_filled": -5.23, "lowest_empty": -3.83}, "HSE06-D3(BJ)": {"highest_filled": -5.42, "lowest_empty": -3.63}}, "dipole_e_Å": -0.23}, {"state": "the leaving gas", "is": "a molecule of SiHCl₃", "lengths_Å": {"Si81–H74": 1.47}, "bonded_neighbours_Å": {"H74": "Si81 1.47", "Si81": "H74 1.47, Cl84 2.03, Cl83 2.03, Cl85 2.03"}, "loewdin_charges_e": {"H74": -0.08, "Si81": 1.09, "mean of all atoms": 0.07}, "homo_lumo_gap_eV": {"r²SCAN+rVV10": 7.45, "HSE06-D3(BJ)": 8.21}}], "vibrations_at_its_top": {"method": "r²SCAN+rVV10, harmonic, with imaginary wavenumbers written as negative", "moving_atoms": "H2Cl4Ge2Si", "zero_point_energy_less_the_reactants_eV": 0.02, "wavenumbers_per_cm": [2068, 1705, 1076, 974, 560, 553, 520, 504, 441, 300, 272, 229, 225, 224, 216, 202, 170, 156, 104, 94, 93, 72, 68, 46, 36, 26, -120]}, "positions_Å": {"the saddle": "Ge42 7.11 6.95 14.01; Ge47 10.02 9.86 14.01; Ge50 9.06 7.91 15.15; Ge53 10.86 6.11 15.21; H74 7.81 9.15 16.04; Si81 7.59 9.37 17.56; Cl82 9.15 7.81 17.69; Cl83 7.45 9.51 19.65; Cl84 8.29 11.33 17.26; Cl85 5.63 8.68 17.26", "the surface after the step": "Ge42 7.13 6.98 13.99; Ge47 9.99 9.84 13.99; Ge50 9.03 7.94 15.19; Ge53 10.80 6.17 15.26; Cl82 8.48 8.49 17.24"}}, {"sort": "exchange of its Cl with the face's Ge–H", "equation": "Ge–H* + SiCl₄ → Ge–SiCl₃* + HCl", "reacting_bonds": {"where_the_path's_search_began": "at a GeH bonded to three Ge, with that group's own hydrogen", "bonds_to_form": ["H73–Cl85", "Si81–Ge49"], "bonds_to_break": ["Ge49–H73", "Si81–Cl85"]}, "outcome": "One saddle was found on the path.", "values": [{"quantity": "barrier, from the bound molecule to the highest saddle", "eV": {"r²SCAN+rVV10": 1.8, "HSE06-D3(BJ)": 1.8, "optB88-vdW": 1.59, "rev-vdW-DF2": 1.59, "ωB97M-V": 2.06, "r²SCAN+rVV10 on a finer k-mesh": 1.8}, "agreement": "The slab's 5 methods with dispersion span 0.47 eV, or 26% of r²SCAN+rVV10's value."}, {"quantity": "energy of the highest saddle, from the reactants apart", "eV": {"r²SCAN+rVV10": 1.47, "HSE06-D3(BJ)": 1.3, "optB88-vdW": 1.17, "rev-vdW-DF2": 1.3, "ωB97M-V": 1.62, "r²SCAN+rVV10 on a finer k-mesh": 1.47}, "agreement": "The slab's 5 methods with dispersion agree on the sign, and span 0.45 eV, or 31% of r²SCAN+rVV10's value."}, {"quantity": "reaction energy with all the products on the surface, from the reactants apart", "eV": {"r²SCAN+rVV10": 0.11, "HSE06-D3(BJ)": -0.19, "optB88-vdW": -0.07, "rev-vdW-DF2": 0.06, "ωB97M-V": 0.04, "r²SCAN+rVV10 on a finer k-mesh": 0.11}, "agreement": "The slab's 5 methods with dispersion disagree on the sign, and span 0.30 eV, or 273% of r²SCAN+rVV10's value."}, {"quantity": "reaction energy with the by-product in the gas, from the reactants apart", "eV": {"r²SCAN+rVV10": 0.29, "HSE06-D3(BJ)": 0.0, "optB88-vdW": 0.12, "rev-vdW-DF2": 0.2, "ωB97M-V": 0.22, "r²SCAN+rVV10 on a finer k-mesh": 0.29}, "agreement": "The slab's 5 methods with dispersion span 0.29 eV, or 100% of r²SCAN+rVV10's value."}, {"quantity": "desorption energy of the by-product, which includes the surface's relaxation afterwards, with no barrier searched for", "eV": {"r²SCAN+rVV10": 0.18, "HSE06-D3(BJ)": 0.19, "optB88-vdW": 0.19, "rev-vdW-DF2": 0.14, "ωB97M-V": 0.18, "r²SCAN+rVV10 on a finer k-mesh": 0.18}, "agreement": "The slab's 5 methods with dispersion agree on the sign, and span 0.05 eV, or 28% of r²SCAN+rVV10's value."}], "states": [{"state": "the saddle", "is": "a saddle", "energy_eV": 1.47, "lengths_Å": {"H73–Cl85": 1.92, "Si81–Ge49": 2.84, "Ge49–H73": 1.92, "Si81–Cl85": 3.06}, "angles_deg": {"Ge49–H73–Cl85": 131, "Si81–Cl85–H73": 28, "H73–Ge49–Si81": 33, "Cl85–Si81–Ge49": 73}, "imaginary_wavenumber_per_cm": 556, "bonded_neighbours_Å": {"Ge49": "H73 1.92, Ge41 2.44, Ge42 2.45, Ge52 2.51, Si81 2.84", "H73": "Si81 1.62, Ge49 1.92", "Si81": "H73 1.62, Cl83 2.02, Cl84 2.03, Cl82 2.05, Ge49 2.84", "Cl85": "none"}, "loewdin_charges_e": {"Ge49": 0.15, "H73": 0.04, "Si81": 1.03, "Cl85": -0.51, "mean of all atoms": 0.03}, "gap_eV": {"r²SCAN+rVV10": 1.29, "HSE06-D3(BJ)": 1.68}, "dipole_e_Å": -0.22}, {"state": "the path's end", "is": "a minimum", "energy_eV": 0.11, "lengths_Å": {"H73–Cl85": 1.29, "Si81–Ge49": 2.36, "Ge49–H73": 4.05, "Si81–Cl85": 4.0}, "bonded_neighbours_Å": {"Ge49": "Si81 2.36, Ge42 2.46, Ge41 2.46, Ge52 2.50", "H73": "Cl85 1.29", "Si81": "Cl84 2.05, Cl82 2.05, Cl83 2.08, Ge49 2.36", "Cl85": "H73 1.29"}, "loewdin_charges_e": {"Ge49": -0.06, "H73": 0.24, "Si81": 0.92, "Cl85": -0.2, "mean of all atoms": 0.03}, "gap_eV": {"r²SCAN+rVV10": 1.39, "HSE06-D3(BJ)": 1.79}, "dipole_e_Å": -0.18}, {"state": "the surface after the step", "is": "a minimum", "lengths_Å": {"Si81–Ge49": 2.37}, "bonded_neighbours_Å": {"Ge49": "Si81 2.37, Ge42 2.45, Ge41 2.45, Ge52 2.50", "Si81": "Cl83 2.05, Cl82 2.05, Cl84 2.06, Ge49 2.37"}, "loewdin_charges_e": {"Ge49": -0.07, "Si81": 0.94, "mean of all atoms": 0.03}, "gap_eV": {"r²SCAN+rVV10": 1.38, "HSE06-D3(BJ)": 1.78}, "band_edges_from_the_vacuum_eV": {"r²SCAN+rVV10": {"highest_filled": -5.21, "lowest_empty": -3.83}, "HSE06-D3(BJ)": {"highest_filled": -5.41, "lowest_empty": -3.63}}, "dipole_e_Å": -0.21}]}], "other_sorts_that_were_searched": [{"sort": "scission of its Si–Cl bond", "equation": "SiCl₄ → SiCl₃* + Cl*", "outcome": "The potential ranked it behind those above, so DFT didn't follow it."}], "rates": {"about": "Rates are by transition-state theory, from each named method's energies on r²SCAN+rVV10's structures, with a value for each temperature. The spread is the range of the methods' logarithms. rev-vdW-DF2 and optB88-vdW are close kin, so their agreement shows little. Gases are ideal, with their translation, rigid rotation, symmetry number and spin. Calculated vibrations are r²SCAN+rVV10's harmonic ones, of the whole molecule and of the surface's light atoms that it engages. A small imaginary one counts as real, and any under 50 cm⁻¹ is raised to that. Estimated vibrations come from a rule of ours, which turns a gas's rigid motions into soft vibrations and is fitted to calculated ones, so their prefactors are only typical ones. On 919 calculated states, most of them outside that fit, it misses the free energy's thermal part by 12% on average (about 13-fold in a rate at 280 °C), and by far more with bulky ligands, so it's shifted to match a like calculated state where there is one. Every site is taken to cover 0.2 nm², to match the calculated one, to ignore its neighbours and to trap each molecule that strikes it while it's empty. Desorption follows from that by detailed balance. “At once” marks a constant over kT/h, about 10¹³ s⁻¹, where this theory fails and no spread is given. A reaction's rate is how fast an unreacted site is converted for good, if that were its only reaction. A product can fall back until its by-product leaves, or until a further step uses it up, which is assumed to take a second. Only the time that a site spends unreacted is counted, so a rate can exceed that step's. The rate includes the wait for a molecule, so it can't exceed the collisions, and methods that all reach that limit may still differ on the barrier. Tunnelling, other conformers and a weakly bound molecule's free gliding are left out, so the spread isn't the whole error. These are single steps on an ideal face, and not rates of growth.", "celsius": [150, 250, 350, 450], "gas_pressure_Pa": 10, "log10_collisions_with_a_site_per_second": [4.3, 4.2, 4.2, 4.2], "the_whole_molecule": {"vibrations": "calculated", "entropy_of_adsorption_J_per_mol_K_at_250_C_and_1_bar": -146, "desorption": {"log10_rate_constant_per_second": {"r²SCAN+rVV10": ["at once", "at once", "at once", "at once"], "rev-vdW-DF2": ["at once", "at once", "at once", "at once"], "optB88-vdW": [11.9, 12.6, 13.1, "at once"], "HSE06-D3(BJ)": [11.0, 11.9, 12.5, 12.9], "ωB97M-V": [11.7, 12.5, 13.0, "at once"]}}, "log10_share_of_sites_taken_if_it_did_not_react": {"r²SCAN+rVV10": [-8.7, -9.2, -9.6, -9.9], "rev-vdW-DF2": [-9.2, -9.7, -10.0, -10.2], "optB88-vdW": [-7.6, -8.3, -8.9, -9.2], "HSE06-D3(BJ)": [-6.7, -7.6, -8.3, -8.7], "ωB97M-V": [-7.4, -8.2, -8.7, -9.1], "spread": [2.5, 2.1, 1.7, 1.5]}}, "reactions": [{"equation": "Ge–H* + SiCl₄ → Ge–Cl* + SiHCl₃", "vibrations": "calculated", "over_its_transition_state_from_the_bound_molecule": {"log10_prefactor_per_second_at_250_C": 12.2, "arrhenius_activation_energy_eV_at_250_C": {"r²SCAN+rVV10": 1.5, "rev-vdW-DF2": 1.32, "optB88-vdW": 1.32, "HSE06-D3(BJ)": 1.44, "ωB97M-V": 1.68}, "log10_rate_constant_per_second": {"r²SCAN+rVV10": [-5.7, -2.3, 0.0, 1.7], "rev-vdW-DF2": [-3.5, -0.5, 1.5, 3.0], "optB88-vdW": [-3.5, -0.5, 1.5, 3.0], "HSE06-D3(BJ)": [-5.0, -1.7, 0.5, 2.1], "ωB97M-V": [-7.9, -4.1, -1.5, 0.4], "spread": [4.4, 3.6, 3.0, 2.6]}}, "log10_reverse_rate_constant_per_second": {"r²SCAN+rVV10": [-4.5, -1.5, 0.6, 2.1], "rev-vdW-DF2": [-3.6, -0.7, 1.2, 2.6], "optB88-vdW": [-3.7, -0.8, 1.1, 2.6], "HSE06-D3(BJ)": [-3.9, -1.0, 1.0, 2.4], "ωB97M-V": [-6.0, -2.7, -0.4, 1.2], "spread": [2.4, 2.0, 1.6, 1.4]}, "desorption_of_its_by_product": {"log10_rate_constant_per_second": {"r²SCAN+rVV10": ["at once", "at once", "at once", "at once"], "rev-vdW-DF2": ["at once", "at once", "at once", "at once"], "optB88-vdW": ["at once", "at once", "at once", "at once"], "HSE06-D3(BJ)": [12.6, "at once", "at once", "at once"], "ωB97M-V": ["at once", "at once", "at once", "at once"]}}, "log10_chance_that_a_colliding_molecule_reacts_before_it_leaves": {"r²SCAN+rVV10": [-18.7, -15.8, -13.8, -12.3], "rev-vdW-DF2": [-17.1, -14.5, -12.7, -11.4], "optB88-vdW": [-15.4, -13.1, -11.6, -10.4], "HSE06-D3(BJ)": [-15.9, -13.6, -11.9, -10.7], "ωB97M-V": [-19.6, -16.5, -14.4, -12.9], "spread": [4.2, 3.4, 2.8, 2.5]}, "log10_rate_per_site_per_second_if_it_were_the_only_reaction": {"r²SCAN+rVV10": [-14.4, -11.5, -9.6, -8.2], "rev-vdW-DF2": [-12.8, -10.2, -8.5, -7.2], "optB88-vdW": [-11.1, -8.9, -7.4, -6.2], "HSE06-D3(BJ)": [-11.6, -9.3, -7.7, -6.6], "ωB97M-V": [-15.3, -12.3, -10.2, -8.7], "spread": [4.2, 3.4, 2.8, 2.5]}}, {"equation": "Ge–H* + SiCl₄ → Ge–SiCl₃* + HCl", "vibrations": "calculated and estimated", "over_its_transition_state_from_the_bound_molecule": {"log10_prefactor_per_second_at_250_C": 12.2, "log10_rate_constant_per_second": {"r²SCAN+rVV10": [-8.7, -4.7, -2.0, -0.1], "rev-vdW-DF2": [-6.2, -2.7, -0.3, 1.4], "optB88-vdW": [-6.2, -2.7, -0.3, 1.4], "HSE06-D3(BJ)": [-8.7, -4.7, -2.0, 0.0], "ωB97M-V": [-11.8, -7.2, -4.1, -1.9], "spread": [5.6, 4.5, 3.8, 3.3]}}, "log10_rate_per_site_per_second_if_it_were_the_only_reaction": {"r²SCAN+rVV10": [-17.4, -14.0, -11.6, -9.9], "rev-vdW-DF2": [-15.4, -12.4, -10.3, -8.8], "optB88-vdW": [-13.8, -11.1, -9.2, -7.8], "HSE06-D3(BJ)": [-15.4, -12.3, -10.3, -8.7], "ωB97M-V": [-19.2, -15.4, -12.9, -11.0], "spread": [5.4, 4.3, 3.7, 3.2]}}]}, "run_times": ["placing of the adsorbate's starts, by geometry alone: 2 s on 4 vCPUs (AMD EPYC).", "relaxations with a learned potential, and not DFT, 2 runs (85 atoms): 2 to 20 s each on one shared H100.", "anneals by molecular dynamics, and relaxations with a learned potential, and not DFT, 3 runs (80 to 85 atoms): 30 to 76 s each on one shared H100.", "search for poses with the learned potential PET-MAD-S 1.6.0 and D3 (85 atoms): 708 s on 16 vCPUs (Intel Xeon).", "r²SCAN+rVV10 relaxation, with the learned potential PET-MAD choosing the steps, 13 runs (80 to 85 atoms): 42 to 250 s each on 16 vCPUs (AMD EPYC, Intel Xeon).", "r²SCAN+rVV10 single point, with a search for lower electronic states, 14 runs (80 to 85 atoms): 95 to 433 s each on 16 vCPUs (AMD EPYC, Intel Xeon).", "r²SCAN+rVV10 relaxation of a molecule in the DFT code, with the learned potential PET-MAD choosing the steps, 3 runs (2 to 5 atoms): 15 to 64 s each on 8 vCPUs (AMD EPYC, Intel Xeon).", "r²SCAN+rVV10 single point of a molecule in the DFT code, with a search for lower electronic states, 6 runs (2 to 5 atoms): 18 to 79 s each on 8 vCPUs (AMD EPYC, Intel Xeon).", "search for the step's paths with the learned potential PET-MAD and D3(BJ), 3 runs (85 atoms): 997 to 5,186 s each on 16 vCPUs (AMD EPYC).", "first guesses at the step's saddles with the learned potential PET-MAD and D3(BJ), 3 runs (85 atoms): 223 to 343 s each on 16 vCPUs (AMD EPYC, Intel Xeon).", "searches for saddles and their ends with a learned potential, and not DFT, 8 runs (85 atoms): 22 to 267 s each on one shared H100.", "turning groups about their bonds, with no energies, 2 runs: 2 s each on 4 vCPUs (AMD EPYC).", "checks of the proposed structures with the learned potential PET-MAD and D3(BJ), 2 runs (85 atoms): 45 to 81 s each on 8 vCPUs (Intel Xeon).", "r²SCAN+rVV10 search for saddles and their ends in the DFT code, with the learned potential PET-MAD choosing the steps, 2 runs (85 atoms): 539 to 938 s each on 32 vCPUs (AMD EPYC).", "rev-vdW-DF2 single point of a molecule in the DFT code, with a search for lower electronic states, 3 runs (2 to 5 atoms): 20 to 27 s each on 8 vCPUs (AMD EPYC).", "optB88-vdW single point of a molecule in the DFT code, with a search for lower electronic states, 3 runs (2 to 5 atoms): 20 to 29 s each on 8 vCPUs (AMD EPYC).", "HSE06-D3(BJ) single point of a molecule in the DFT code, with a search for lower electronic states, 3 runs (2 to 5 atoms): 26 to 42 s each on 8 vCPUs (AMD EPYC, Intel Xeon).", "ωB97M-V single point of a molecule in the DFT code, with a search for lower electronic states, 3 runs (2 to 5 atoms): 66 to 105 s each on 8 vCPUs (AMD EPYC, Intel Xeon).", "rev-vdW-DF2 single point, with a search for lower electronic states, 2 runs (80 to 85 atoms): 87 to 92 s each on 16 vCPUs (AMD EPYC).", "optB88-vdW single point, with a search for lower electronic states, 2 runs (80 to 85 atoms): 117 to 293 s each on 16 vCPUs (AMD EPYC, Intel Xeon).", "HSE06-D3(BJ) single point, with a search for lower electronic states, 2 runs (80 to 85 atoms): 822 to 1,371 s each on 16 vCPUs (Intel Xeon).", "ωB97M-V single point, with a search for lower electronic states, 2 runs (80 to 85 atoms): 2,312 to 4,387 s each on 16 vCPUs (AMD EPYC, Intel Xeon).", "r²SCAN+rVV10 single point, with a search for lower electronic states, 2 runs (80 to 85 atoms): 121 to 336 s each on 32 vCPUs (AMD EPYC, Intel Xeon).", "rev-vdW-DF2 single points on 4 structures in the DFT code, with a search for lower electronic states, 2 runs (85 atoms): 435 to 728 s each on 16 vCPUs (Intel Xeon).", "optB88-vdW single points on 4 structures in the DFT code, with a search for lower electronic states, 2 runs (85 atoms): 285 to 383 s each on 16 vCPUs (AMD EPYC).", "HSE06-D3(BJ) single points on 4 structures in the DFT code, with a search for lower electronic states, 2 runs (85 atoms): 3,040 to 4,995 s each on 16 vCPUs (AMD EPYC, Intel Xeon).", "ωB97M-V single points on 4 structures in the DFT code, with a search for lower electronic states, 2 runs (85 atoms): 13,598 to 16,815 s each on 16 vCPUs (Intel Xeon).", "r²SCAN+rVV10 single points on 4 structures in the DFT code, with a search for lower electronic states, 2 runs (85 atoms): 471 to 1,579 s each on 32 vCPUs (AMD EPYC, Intel Xeon).", "r²SCAN+rVV10 force constants by finite differences in the DFT code, 6 runs (80 to 85 atoms): 130 to 2,022 s each on 16 vCPUs (AMD EPYC, Intel Xeon).", "r²SCAN+rVV10 force constants by finite differences in the DFT code, 2 runs (5 atoms): 88 to 115 s each on 8 vCPUs (AMD EPYC)."]}